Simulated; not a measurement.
{"formula": "LaRh2Sn4", "space_group": "Pnma", "property": "surface energy and work function", "of": {"face": "(1 0 1)", "termination": "Rh, with Sn at 1.22 Å, half a plane of Sn at 1.37 Å, half a plane of Sn at 1.62 Å, Sn at 2.13 Å, Rh at 2.85 Å, Rh at 2.96 Å and Rh at 3.42 Å beneath it as cut"}, "method": {"name": "r²SCAN on a slab", "program": "dft", "known_error": "In our r²SCAN tests, work functions were 0.2 eV too low on average and up to 0.7 (37 faces of 16 crystals), and five elements' mean surface energies within 21% of measurement; compounds' are untested."}, "notes": ["The surface stress is rough: in our test on one face of a metal, it went from 0.8 to 1.9 N/m with the mesh and the thickness.", "The cut isn't flat, but goes round some atoms.", "The cut breaks 11.0 Rh–Sn (2.70 to 2.87 Å), 8.8 Sn–Sn (3.01 to 3.40 Å), 6.6 La–Sn (3.21 to 3.59 Å) and 5.5 La–Rh (3.55 to 3.74 Å) bonds per nm², for the two new faces together.", "The slab is bare and stoichiometric. A learned potential (PET-OMat) chose its cut and starting positions, from which r²SCAN relaxed it. A reconstruction may have been missed, and no other thickness was tried.", "The values leave out spin–orbit coupling."], "values": {"surface_energy_J_per_m2": 1.13, "work_function_eV": 4.22, "tensile_surface_stress_averaged_over_directions_N_per_m": 1.0, "outer_atoms_move_out_from_slab_middle_A": {"Rh": -0.28}}, "structure": {"cell": {"a": 18.62, "b": 4.544, "c": 7.204}, "sites": [["La", "4c", 0.1413, 0.25, 0.0002], ["Rh", "4c", 0.2122, 0.25, 0.5149], ["Rh", "4c", 0.4663, 0.25, 0.7525], ["Sn", "4c", 0.0673, 0.25, 0.478], ["Sn", "4c", 0.3039, 0.25, 0.2199], ["Sn", "4c", 0.3183, 0.25, 0.804], ["Sn", "4c", 0.4691, 0.25, 0.3648]], "relaxed_in": "r²SCAN", "starting_structure": "a calculated one from the Materials Project", "slab": {"atoms": 56, "thickness_A": 13.4, "surface_cell": {"a": 4.54, "b": 19.97, "gamma": 90.0}}}, "ground_state": {"method": "r²SCAN", "program": "dft", "energy_above_hull_meV_per_atom": 0, "magnetic_order": "none"}, "notes_on_the_results": {"notes": ["Another cut of this face gives 1.08 J/m²."]}, "run_times": {"this_property": ["The learned potential PET-OMat, first guess at the structure, which DFT may not use (28 atoms): 13 s on 4 vCPUs (Intel Xeon).", "The learned potential PET-OMat, screening and relaxations of candidate slabs, 3 runs (at most 112 atoms): from 1.8 min (1 face) to 4.9 min (13 faces) on 16 vCPUs, summing to 8.9 min.", "r²SCAN relaxation in a fixed cell, 5 runs (cell with vacuum): from 78 s to 2.4 min (both of those: 56 atoms, 16 k-points, 6 steps) on 16 vCPUs (AMD EPYC), summing to 9.0 min.", "r²SCAN single point, 9 runs: from 37 s (28 atoms, 324 k-points) to 3.5 min (56 atoms, 48 k-points, cell with vacuum) on 16 vCPUs, summing to 16 min.", "Together these used 9.1 vCPU-hours.", "These runs were for 5 cuts of its faces together."]}}